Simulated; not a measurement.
{"formula": "Ba8AsN4", "space_group": "C2/m", "property": "magnetic ground state among collinear orders", "method": {"name": "r²SCAN+rVV10", "program": "dft", "known_error": "On metals with no moment on V to Ni or in an f shell in our tests, it told rightly whether a magnet has a net moment or is an antiferromagnet in 4 of 7, gave moments to 7 of 18 that have no magnetic order, and made weak magnets' moments several times too large. Its competing phases and elements may have used any of our builds. Put on one zero, their energies agreed within 0.13 meV per atom in nine of ten, but about one magnetic run in fifty ended in another state."}, "notes": ["The polarisation is averaged over about 0.1 eV."], "caution": "Some of these results are doubtful; see the notes after them.", "values": {"magnetic_order": "ferromagnetic", "kind_of_order_is_decided_in_this_method": false, "net_moment_μB_per_formula_unit": 0.81, "magnetisation_T": 0.022, "spin_polarisation_at_fermi_level_percent": 43, "list_of_orders": [{"order": "parallel spins", "energy_meV_per_magnetic_atom": 0}, {"order": "no moments", "energy_meV_per_magnetic_atom": 5.3}]}, "structure": {"cell": {"a": 13.962, "b": 7.911, "c": 10.089, "beta": 129.91}, "sites": [["Ba", "4i", 0.0034, 0, 0.3232], ["Ba", "4i", 0.4889, 0, 0.3027], ["Ba", "8j", 0.2396, 0.2394, 0.304], ["As", "2a", 0, 0, 0], ["N", "4h", 0, 0.2676, 0.5], ["N", "4i", 0.2641, 0, 0.5212]], "relaxed_in": "r²SCAN+rVV10", "starting_structure": "a calculated one from the Alexandria database"}, "ground_state": {"method": "r²SCAN+rVV10", "program": "dft", "energy_above_hull_meV_per_atom": 60}, "notes_on_the_results": {"notes": ["By their coarse meshes of k-points, the list's energies can be several meV off.", "The magnetic order is undecided, since no order with opposed spins was tried. The values are for parallel spins. The moment lies between the atoms. DFT often gives a metal weak moments that the real one lacks, so this one's may not be real.", "This is the lowest state found from two collinear starts. The list's distances and energies, per Ba or As atom, are from rougher runs with fewer k-points, on the structure relaxed from parallel spins. With the two compared states relaxed and with the full k-points, the best other state lies 4.1 meV per Ba or As atom higher. Most of the moment lies outside the spheres of the atoms that count as magnetic, so these energies aren't couplings between those atoms' spins."]}}